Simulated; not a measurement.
{"formula": "Mg3HgTe4", "space_group": "P-43m", "property": "point defect", "of": {"defect": "Hg vacancy"}, "method": {"name": "r²SCAN+rVV10 supercell at one k-point, searched from several starting structures in PBEsol, corrected for its size, and set against HSE06's band edges", "program": "VASP 6.6.1, with our DFT code for the band edges and the permittivity, and pydefect 0.10.1 for the correction", "known_error": "This sort of defect wasn't checked systematically, but donors' levels deeper than 0.1 eV were 0.4 eV from measured ones on average, and anion vacancies' 0.6 eV, and localised holes were up to 0.8 eV too deep; formation energies were 0.5 eV off for Schottky and Frenkel pairs, nearly all in halides, and a like calculation of neutral oxygen vacancies was 0.8 eV off."}, "notes": ["Charges from +4 to −2 were calculated, in a supercell of 48 atoms whose images lie 11.2 Å apart. There, at one mean-value k-point, away from Γ, VASP relaxed 38 defect structures with PBEsol, and then, with r²SCAN+rVV10, the best at each charge that the defect held. A relaxation stops, often at its first step in the second functional, once it is predicted to gain under 4 meV more in the first or 8 meV in the second, and that gain is counted. One that runs out of steps may have up to 50 meV left. The size correction (after Kumagai and Oba) uses a static permittivity of 10.0.", "The remaining notes are on the crystal's structure and ground state.", "The gap in r²SCAN+rVV10 is typically 20 to 30% too narrow, by our tests.", "With spin–orbit coupling a gap in r²SCAN+rVV10 is usually too narrow, so it needn't be nearer the real one than the gap without."], "caution": "Some of these results are doubtful; see the notes after them.", "values": {"host_band_gap_eV": 1.99, "stable_charges": null, "transition_levels": [{"charges": "0/-1", "above_valence_band_eV": null, "below_conduction_band_eV": null}, {"charges": "-1/-2", "above_valence_band_eV": 1.11, "below_conduction_band_eV": 0.87, "kind": "hole localised at the defect"}], "formation_energy_with_fermi_level_at_valence_band_top_eV": {"+2": 1.5, "0": null, "-1": 2.76, "-2": 3.88}, "formation_energy_with_fermi_level_in_mid_gap_eV": 1.77, "growth_for_these_energies": {"favours_the_defect": "most", "chemical_potentials_from_elements_at_0_K_eV": {"Hg": -0.23}, "in_equilibrium_with": ["the phases into which the crystal would decompose, in its place", "solid HgTe from the Materials Project", "solid MgTe from the Materials Project", "solid MgTe₂ from the Materials Project"]}, "opposite_growth": {"chemical_potentials_from_elements_at_0_K_eV": {"Hg": 0.0}, "in_equilibrium_with": ["the phases into which the crystal would decompose, in its place", "elemental Hg"], "adds_to_formation_energy_eV": 0.23}, "unpaired_electrons": {"-1": 1, "-2": 0}, "capture_of_a_carrier": {"charge_before": -1, "captures": "electron", "zero_phonon_line_eV": 0.87, "relaxation_energy_eV": 0.35, "mean_phonon_energy_meV": 23, "huang_rhys_factor": 15.4, "classical_barrier_to_nonradiative_capture_eV": 0.19, "emission_peak_if_radiative_eV": 0.52, "emission_width_at_300_K_eV": 0.33}}, "structure": {"cell": {"a": 6.459}, "sites": [["Mg", "3c", 0, 0.5, 0.5], ["Hg", "1a", 0, 0, 0], ["Te", "4e", 0.2538, 0.2538, 0.2538]], "relaxed_in": "r²SCAN+rVV10", "starting_structure": "a calculated one, made by putting other elements into a structure from the Materials Project or the Crystallography Open Database and relaxing it with the learned potential PET-OMat"}, "ground_state": {"method": "r²SCAN+rVV10", "program": "our DFT code", "energy_above_hull_meV_per_atom": 10, "magnetic_order": "none"}, "notes_on_the_results": {"notes": ["Aligned by the mean electrostatic potential, HSE06's valence-band top lies 0.25 eV below r²SCAN+rVV10's, and its conduction-band bottom 0.18 eV above r²SCAN+rVV10's, whose gap is 1.55 eV with the supercell's settings. These values leave out spin–orbit coupling, which narrows the ground state's gap by 0.24 eV. Unless it is said below, a deep level stays put while those edges move, so its depth changes by that edge's shift.", "The level (0/−1) isn't given: a further hole may well be held like the one before it, but this method can't show how deeply. At the level (−1/−2) the hole is localised on a single Te (one with 3 Mg neighbours). Its energy is taken from the orbital that it empties, in the distorted cell with that orbital filled, since r²SCAN would spread it out, and moves with the valence-band top from r²SCAN to HSE06.", "At a charge of −2, its 4 nearest Te (at first 2.84 Å away) move about 0.25 Å inwards. At a charge of +2, one Te atom nearby moves 3.5 Å, into the empty site, and then has 3 Te at 2.95 Å. At a charge of −1 the defect has the localised hole. 68% of its orbital is on one Te. The Te's 3 bonds to Mg, of 2.73 Å, lengthen by 0.10 Å. The Te moves 0.37 Å relative to those neighbours.", "These energies put the crystal 10 meV per atom above its competing phases of other formulas, which is within the functional's error, so it is taken as level with them, which narrows the chemical potentials' range or fixes them.", "At a charge of −1 the defect can capture an electron from the conduction-band bottom, which frees 0.87 eV. The atoms then move, by 5.8 amu^½ Å in mass-weighted distance, and give 0.35 eV to phonons, so the emission peaks at 0.52 eV. Of that relaxation, 0.10 eV is the correction for the cell's size, mostly for the ions' polarisation beyond it. The motion and its forces are only those within the cell. By the forces that set off that motion, the phonons' mean energy is 23 meV, and so the Huang–Rhys factor is 15. That makes the band 0.21 eV wide at half its height in the cold, and 0.33 eV at 300 K. The two states' parabolas cross 0.19 eV up, which is the classical barrier to capture without light. Any error in HSE06's gap passes into these energies. Stiff modes rule the phonons' mean energy, so the Huang–Rhys factor is a lower bound. In our tests in GaN, this method's emission peaks were 0.15 to 0.9 eV too low.", "At a charge of +4 at least one starting structure didn't settle, or rearranged the whole cell, and is left out. At a charge of 0 or above, the vacancy's holes can bond the anions around it in many ways. So further starting structures brought those anions together, or moved one towards the empty site. The most promising new structures, if any, were also relaxed in r²SCAN+rVV10, and count where it finds them clearly lower. A still lower one isn't ruled out.", "These further numbers aren't settled. A state at a charge of 0 isn't counted, since this method can't put a further, loosely held hole on the same footing as the trapped first one. If it is counted, then by r²SCAN+rVV10's own states, at +4, +3, +2, +1, 0, −1 and −2, without the trapped one, (+2/0) lies 0.47 eV above the valence-band top, and (0/−1) lies 0.52 eV above the valence-band top.", "Whether a charge more positive than 0 is stable isn't known, since that turns on an energy that this method can't give.", "These numbers aren't settled, and are only for information. The charges that came out stable are +2, −1 and −2. With the Fermi level at the valence-band top, the formation energy came out at 1.55 eV at a charge of +3 and 2.62 eV or less at 0. A bound isn't a run's energy, but that of the next charge with a weakly bound carrier added. Counted from the valence-band top, the runs put the level (+2/−1) at 0.42 eV.", "With the Fermi level less than 0.05 eV below the conduction-band bottom its energy is below zero, so it would form until it had pushed the Fermi level back.", "At a charge of +2 it has in effect become Te on Hg's site beside a vacancy of Te. No barrier to that change was calculated, so a plain vacancy may persist, with other levels. Only the nearest neighbours are listed, so longer bonds may be left out."]}, "run_times": {"this_property": ["Our DFT code, r²SCAN single point, 2 runs (8 atoms): 6 s (128 k-points) and 9 s (32 k-points) on 4 vCPUs (AMD EPYC).", "Our DFT code, r²SCAN single point with band energies, 3 runs (8 atoms): from 5 s (32 k-points, bands at 4 k-points) to 6 s (5×5×5 k-mesh, bands at 4 k-points) on 4 vCPUs, summing to 17 s.", "Our DFT code, HSE06 single point (8 atoms, 32 k-points): 12 s on 16 vCPUs (AMD EPYC).", "Our DFT code, r²SCAN DFPT Γ-point phonons, permittivity and Born charges with their ground state (8 atoms, 54 k-points, further k-points of its own for the field's response): 3.1 min on 4 vCPUs (Intel Xeon Platinum 8488C).", "pydefect, finite-size charge corrections, 45 runs: 2 to 4 s each on 4 vCPUs (AMD EPYC), summing to 2.0 min.", "Its runs, timed or not, include those on the perfect crystal, and any on an element, but not those behind its hull of competing phases."]}}